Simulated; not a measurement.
{"formula": "Cs5PuO6", "space_group": "C2/m", "property": "band gap", "method": {"name": "HSE06, without phonons or spin–orbit coupling", "program": "dft", "known_error": "We have no test on such magnets, and in our tests on four magnetic dioxides of actinides HSE06 missed the measured gap by 0.3 eV on average."}, "notes": ["The least direct gap is taken within one spin.", "Spin–orbit coupling, which is left out, splits a partly filled f shell, and may change this gap markedly.", "Coordinates of k are in the reciprocal axes of the conventional cell.", "The remaining notes are on the crystal's structure and ground state.", "A partly filled 5f shell has several states in r²SCAN, and a calculation can end in one that is up to 0.1 eV per atom above the lowest, with another gap and another ranking of the magnetic orders.", "r²SCAN puts the filled 5f levels of plutonium too high and the empty ones too low, so the real gap may be much wider than r²SCAN's, as it was by 1.5 to 2 eV in our tests of three dioxides.", "r²SCAN can choose the wrong magnetic order, or give one to a crystal that really has none."], "caution": "The crystal's structure or ground state is in some doubt; see the notes after the results.", "values": {"band_gap_eV": 3.4, "gap_type": "indirect, but nearly direct", "valence_top_at": "zone-boundary point k = (0.5, 0.5, −0.5)", "conduction_bottom_at": "zone-boundary point k = (0, 0, 0.5)", "least_direct_gap_eV": 3.43, "least_direct_gap_at": "zone-boundary point k = (0.5, 0.5, −0.5)", "band_gap_with_spin_orbit_eV": null}, "structure": {"cell": {"a": 7.112, "b": 12.288, "c": 6.87, "beta": 109.9}, "sites": [["Cs", "2a", 0, 0, 0], ["Cs", "4g", 0, 0.3349, 0], ["Cs", "4h", 0, 0.1667, 0.5], ["Pu", "2d", 0, 0.5, 0.5], ["O", "4i", 0.3308, 0, 0.6867], ["O", "8j", 0.1762, 0.3847, 0.681]], "relaxed_in": "r²SCAN", "starting_structure": "a calculated one from the Alexandria database"}, "ground_state": {"method": "r²SCAN", "program": "dft", "energy_above_hull_meV_per_atom": 0, "band_gap_eV": 2.3, "band_gap_with_spin_orbit_eV": 1.75, "magnetic_order": "ferromagnetic", "kind_of_order_is_decided_in_this_method": false}, "notes_on_the_results": {"notes": ["Both edges belong to the majority spin.", "HSE06 with spin–orbit coupling isn't set up here for magnets. The change that the coupling makes in r²SCAN would leave a gap of 2.86 eV, but what it does to this partly filled shell there needn't hold in HSE06.", "The remaining notes are on the crystal's structure and ground state.", "The ground state's moments on plutonium are the spins alone, without the orbital moments that spin–orbit coupling brings. The real moments on plutonium, and their order, may be quite different, or they may vanish.", "The magnetic order is undecided, since the lowest states are too close to rank with confidence."]}, "run_times": {"this_property": ["HSE06 single point with band energies, 2 runs (12 atoms, 3×3×3 k-mesh, bands at 5 k-points, spin-polarised): 2.0 to 3.0 min each on 16 vCPUs (AMD EPYC).", "PBEsol+U single point, 2 runs (12 atoms, 12 k-points, spin-polarised): 12 s each on 4 vCPUs (Intel Xeon).", "PBEsol+U search for the lowest filling of the orbitals (12 atoms, 12 k-points, spin-polarised, light settings): 46 s on 4 vCPUs (AMD EPYC).", "Together these used 84 vCPU-minutes."]}}